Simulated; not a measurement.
{"formula": "MgNiAl4", "space_group": "Cmcm", "property": "Bader charges", "method": {"name": "r²SCAN, with Bader's analysis of the density", "program": "our DFT code", "known_error": "In our tests on over 100 crystals, our DFT code's and VASP's mean charges of an element differed by 0.01 e in the median, and by about 0.3 e at most, in perchlorates, where our DFT code's match a calculation with all the electrons."}, "notes": ["Sites are numbered by element in the order of the structure's list, and are given only where an element's atoms differ by 0.05 e or more.", "A Bader charge is not an oxidation state: in a salt it's usually smaller, and in an alloy it also counts how the atoms share the space.", "Our own script averages the atoms' charges, and gives any maximum of the density on a bond between two like atoms of a non-metal or metalloid to those atoms.", "Electrons between the atoms, as in an electride, count as an atom's unless the density has a maximum there."], "structure": {"cell": {"a": 3.831, "b": 14.405, "c": 7.058}, "sites": [["Mg", "4c", 0, 0.3739, 0.25], ["Ni", "4c", 0, 0.7383, 0.25], ["Al", "4a", 0, 0, 0], ["Al", "4c", 0, 0.5745, 0.25], ["Al", "8f", 0, 0.1877, 0.0579]], "relaxed_in": "r²SCAN", "starting_structure": "a calculated one from the Alexandria database"}, "values": {"mean_charges_e": {"Mg": 1.58, "Ni": -3.86, "Al": 0.57}, "charges_of_unlike_sites_e": {"Al1": -0.71, "Al2": 0.36, "Al3": 1.31}, "mean_basin_volumes_Å3": {"Mg": 6.5, "Ni": 29.8, "Al": 15.3}}, "ground_state": {"method": "r²SCAN", "program": "our DFT code", "energy_above_hull_meV_per_atom": 29, "magnetic_order": "none"}, "notes_on_the_results": {"notes": ["The remaining notes are on the crystal's structure and ground state.", "The crystal lies 29 meV per atom above another structure of this formula, one from Alexandria in space group Pmma."]}, "run_times": {"this_property": ["Our DFT code, r²SCAN single point with Bader charges (12 atoms, 540 k-points): 12 s on 16 vCPUs (Intel Xeon)."]}}